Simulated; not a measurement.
{"formula": "CaPdAu5", "space_group": "I-4m2", "property": "relaxed structure and formation energy", "method": {"name": "r²SCAN", "program": "dft", "known_error": "On alloys and other crystals with few anions or none in our tests, it missed measured formation enthalpies by 0.05 eV per atom and volumes by 1.5% on average. Its competing phases and elements may have used any of our builds. Put on one zero, their energies agreed within 0.13 meV per atom in nine of ten, but about one magnetic run in fifty ended in another state."}, "notes": ["A learned potential took the relaxation's first steps, and DFT finished it. No distortion of lower symmetry was looked for, except any that an order of spins or orbitals brings, so the crystal may be unstable against one.", "The values with spin–orbit coupling rest on a further run, with no atom moved. All the others leave it out.", "The hull is built from a list of measured and predicted phases of these elements, in the same method. Most of those were relaxed by a learned potential and then loosely by DFT, which in a few left the potential's cell as it was.", "In our tests the cohesive energies of 22 transition metals missed by 0.4 eV per atom on average, and a compound carries its elements' errors in proportion.", "The states at the Fermi level are averaged over about 0.1 eV.", "A label such as Au1 counts that element's sites, in the structure's order.", "The formation energy is relative to fcc Ca, fcc Pd (ferromagnetic in r²SCAN, unlike the real metal; the moments lower that metal by about 10 meV per Pd atom) and fcc Au.", "Our list of phases has no other structure of this formula, so none was compared."], "structure": {"cell": {"a": 7.016, "c": 5.412}, "sites": [["Ca", "2a", 0, 0, 0], ["Pd", "2c", 0, 0.5, 0.25], ["Au", "2d", 0, 0.5, 0.75], ["Au", "8g", 0.3019, 0.3019, 0]], "relaxed_in": "r²SCAN", "before_relaxation": {"source": "a guess, made by putting other elements into another crystal's structure, and relaxing or resizing it with learned potentials", "space_group": "I-4m2", "cell": {"a": 7.031, "c": 5.46}, "sites": [["Ca", "2a", 0, 0, 0], ["Pd", "2c", 0, 0.5, 0.25], ["Au", "2d", 0, 0.5, 0.75], ["Au", "8g", 0.3007, 0.3007, 0]]}}, "values": {"formation_energy_eV_per_atom": -0.429, "energy_above_hull_meV_per_atom": 0, "cohesive_energy_eV_per_atom": 3.76, "band_gap_eV": 0.0, "states_at_fermi_level_per_eV_per_atom": 0.3, "unenhanced_sommerfeld_coefficient_mJ_per_K2_per_mol_of_atoms": 0.7, "density_g_per_cm3": 14.11, "volume_Å3_per_atom": 19.03, "magnetic_order": "none", "formation_energy_with_spin_orbit_eV_per_atom": -0.43, "band_gap_with_spin_orbit_eV": 0.0, "states_at_fermi_level_with_spin_orbit_per_eV_per_atom": 0.31, "dimensions_of_bonding": 3, "is_polar": false, "nearest_neighbours_Å": {"Pd–Au": 2.71, "Au–Au": 2.78, "Ca–Au": 3.0}, "neighbours": {"Ca": "12 Au (4 at 3.00 and 8 at 3.34 Å)", "Pd": "10 Au (2 at 2.71 and 8 at 2.87 Å)", "Au1": "2 Pd at 2.71 Å and 8 Au at 2.87 Å", "Au2": "6 Au (2 at 2.78, 2 at 2.87 and 2 at 2.90 Å), 2 Pd at 2.87 Å and 3 Ca (1 at 3.00 and 2 at 3.34 Å)"}, "shortest_distances_of_other_pairs_Å": {"Ca–Pd": 3.76}, "lowest_mixture_of_other_formulas": [{"formula": "Ca2Pd3Au9", "space_group": "C222", "share_of_atoms": 0.667, "formation_energy_eV_per_atom": -0.447, "structure_is_by_analogy": true}, {"formula": "CaAu6", "space_group": "C2/c", "share_of_atoms": 0.333, "formation_energy_eV_per_atom": -0.388, "structure_is_from": "OQMD"}], "energy_above_that_mixture_meV_per_atom": -2}, "notes_on_the_results": {"notes": ["The relaxed crystal is itself among the listed phases, one built by analogy with a form of SrAu₅In.", "No lower state came from starting with parallel or opposed spins."]}, "run_times": {"relaxation_and_ground_state": ["The learned potential PET-MAD, first guess at the structure, which DFT may not use (7 atoms): 14 s on 4 vCPUs (Intel Xeon).", "r²SCAN single point, 8 runs: from 11 s (7 atoms, 256 k-points, light settings) to 49 s (14 atoms, 128 k-points, spin-polarised, light settings) on 4 vCPUs (AMD EPYC), summing to 3.0 min.", "r²SCAN single point (14 atoms, 128 k-points, spin-polarised, light settings): 22 s on 16 vCPUs (AMD EPYC).", "r²SCAN relaxation (7 atoms, 7×7×7 k-mesh, 6 steps): 25 s on 4 vCPUs (AMD EPYC).", "r²SCAN single point with band energies (7 atoms, 320 k-points, bands at 150 k-points): 44 s on 4 vCPUs (AMD EPYC).", "r²SCAN single point with density of states (7 atoms, 6×6×6 k-mesh, 12×12×12 k-mesh for the density of states): 30 s on 4 vCPUs (AMD EPYC).", "r²SCAN+SOC single point with density of states (7 atoms, 6×6×6 k-mesh, 12×12×12 k-mesh for the density of states): 26 s on 16 vCPUs (AMD EPYC).", "Together these used 32 vCPU-minutes."]}}